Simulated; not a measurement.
{"formula": "Y3Rh2IrSn3", "space_group": "P-62m", "property": "Mössbauer parameters", "of": {"nucleus": "119Sn"}, "method": {"name": "r²SCAN", "program": "dft", "known_error": "In our tests its isomer shifts missed 27 measured ones by 0.12 mm/s on average, and its splittings were typically a quarter off, and too large for tin(II)."}, "notes": ["The parameters are for atoms at rest. Velocities are for the γ ray of 23.87 keV. The splitting has the sign of eQVzz, for the excited level's tabulated quadrupole moment Q of −132 mb (Stone, IAEA, INDC(NDS)-0833, 2021).", "The isomer shift is against CaSnO₃ or SnO₂, from the density at the nucleus by a straight line that is fitted to the measured shifts of 27 sites. How well it ranks similar crystals hasn't been tested.", "Spin–orbit coupling is left out, which can move the gradients at and beside Ir and Sn. In our tests it moved some heavy elements' by next to nothing, and Bi's in Bi₂Se₃ by over half."], "values": {"sites": {"Sn": {"isomer_shift_mm_per_s": 1.64, "quadrupole_splitting_mm_per_s": -0.27, "Vzz_1e21_V_per_m2": 3.12, "asymmetry": 0.46, "Vzz_axis": "at right angles to c"}}}, "structure": {"cell": {"a": 7.416, "c": 3.987}, "sites": [["Y", "3f", 0.4047, 0, 0], ["Rh", "2d", "1/3", "2/3", 0.5], ["Ir", "1a", 0, 0, 0], ["Sn", "3g", 0.742, 0, 0.5]], "relaxed_in": "r²SCAN", "starting_structure": "a calculated one from the Open Quantum Materials Database"}, "ground_state": {"method": "r²SCAN", "program": "dft", "energy_above_hull_meV_per_atom": 14, "magnetic_order": "none"}, "notes_on_the_results": {"notes": ["By Löwdin's projections, Sn's valence shell holds 1.33 s and 2.92 p electrons, of which the p orbital along the axis of Vzz holds 0.92 electrons, and the two across it 1.00 each on average. These counts move charge from anions to cations, so they compare only between sites with like neighbours, and to about 0.03 electron. In our tests an imbalance of under 0.2 electron followed the gradient poorly. In a few test crystals an s electron was worth about +3.6 mm/s of shift, and a p electron −0.4."]}, "run_times": {"this_property": ["r²SCAN single point with electric field gradients (9 atoms, 2,541 k-points): 22 s on 16 vCPUs (AMD EPYC).", "r²SCAN single point with electric field gradients (9 atoms, 1,296 k-points): 51 s on 4 vCPUs (AMD EPYC).", "r²SCAN single point (9 atoms, 637 k-points): 41 s on 4 vCPUs (AMD EPYC).", "Together these used 12 vCPU-minutes."]}}